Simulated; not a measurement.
{"formula": "In3AlO6", "space_group": "R-3", "property": "surface energy and band edges", "of": {"face": "(2 1 -3 4)", "termination": "In2O3, with In2Al2O6 at 0.36 Å beneath it as cut"}, "method": {"name": "r²SCAN on a slab, with HSE06 for the band edges that are marked so", "program": "dft", "known_error": "In our tests on ten faces, ionisation energies were on average 0.4 eV off in HSE06 and 0.8 in r²SCAN, and up to 1.1 and 1.7 too low (MgO), and seven faces' affinities 0.3 and 0.4 eV off on average, and up to 0.9 and 1.2; the surface energy is untested."}, "notes": ["The band edges are the crystal's own, and leave out the face's states in the gap.", "The cut breaks 13.1 In–O (2.13 to 2.26 Å) and 3.3 Al–O (1.92 to 1.94 Å) bonds per nm², for the two new faces together.", "The slab is bare and stoichiometric. A learned potential (PET-OMat) chose its cut and starting positions, from which r²SCAN relaxed it, with its middle held. A reconstruction may have been missed.", "The remaining notes are on the crystal's structure and ground state.", "The gap of an oxide of Zn, Cd, In or tetravalent Sn in r²SCAN is often half the real one."], "values": {"surface_energy_J_per_m2": 1.38, "ionisation_energy_eV": 6.38, "electron_affinity_eV": 4.01, "ionisation_energy_hse06_eV": 7.01, "electron_affinity_hse06_eV": 3.67, "gap_at_face_eV": 1.12, "filled_surface_states_above_valence_top_eV": 0.9, "empty_surface_states_below_conduction_bottom_eV": 0.35, "tensile_surface_stress_averaged_over_directions_N_per_m": 1.1, "outer_atoms_move_out_from_slab_middle_A": {"O": 0.0, "In": -0.31}}, "structure": {"cell": {"a": 8.851, "c": 10.459}, "sites": [["In", "18f", 0.0422, 0.267, 0.2066], ["Al", "3a", 0, 0, 0], ["Al", "3b", 0, 0, 0.5], ["O", "18f", 0.0246, 0.1979, 0.4031], ["O", "18f", 0.0265, 0.1829, 0.8877]], "relaxed_in": "r²SCAN", "starting_structure": "a calculated one from the Alexandria database", "slab": {"atoms": 180, "thickness_A": 17.5, "surface_cell": {"a": 6.19, "b": 19.7, "gamma": 89.2}}}, "ground_state": {"method": "r²SCAN", "program": "dft", "energy_above_hull_meV_per_atom": 25, "magnetic_order": "none"}, "run_times": {"this_property": ["The learned potential PET-OMat, first guess at the structure, which DFT may not use (20 atoms): 10 s on 4 vCPUs (AMD EPYC).", "The learned potential PET-OMat, screening and relaxations of candidate slabs, 5 runs: from 2.4 min (at most 200 atoms, 1 face) to 6.0 min (at most 128 atoms, 13 faces) on 16 vCPUs, summing to 19 min.", "r²SCAN relaxation in a fixed cell, 7 runs (cell with vacuum): from 39 s (120 atoms, 3 k-points, 5 steps) to 13 min (200 atoms, 18 k-points, 6 steps) on 16 vCPUs (AMD EPYC), summing to 26 min.", "r²SCAN single point, 24 runs: from 10 s (40 atoms, 36 k-points) to 18 min (200 atoms, 36 k-points, cell with vacuum) on 16 vCPUs (AMD EPYC), summing to 84 min.", "r²SCAN single point, 3 runs (20 atoms): from 10 s (4×4×4 k-mesh) to 16 s (72 k-points) on 4 vCPUs (AMD EPYC), summing to 41 s.", "r²SCAN single point with band energies, 3 runs (cell with vacuum): from 3.1 min (180 atoms, 8 k-points, bands at 11 k-points) to 20 min (200 atoms, 36 k-points, bands at 17 k-points) on 16 vCPUs (AMD EPYC), summing to 27 min.", "r²SCAN single point with band energies, 2 runs (20 atoms, bands at 1 k-point): 7 s (32 k-points) and 8 s (54 k-points) on 4 vCPUs (AMD EPYC).", "HSE06 single point with band energies (20 atoms, 54 k-points, bands at 2 k-points): 59 s on 16 vCPUs (Intel Xeon).", "HSE06 single point, 2 runs (120 atoms, cell with vacuum): 62 min (2 k-points) and 2.3 h (8 k-points) on 32 vCPUs.", "HSE06 single point (80 atoms, 4 k-points, cell with vacuum): 52 min on 16 vCPUs (AMD EPYC).", "Together these used 163 vCPU-hours.", "These runs were for 5 cuts of its faces together."]}}